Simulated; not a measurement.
{"formula": "Ba2Mg6Si3", "space_group": "P-62m", "property": "Bader charges", "method": {"name": "r²SCAN, with Bader's analysis of the density", "program": "our DFT code", "known_error": "In our tests on over 100 crystals, our DFT code's and VASP's mean charges of an element differed by 0.01 e in the median, and by about 0.3 e at most, in perchlorates, where our DFT code's match a calculation with all the electrons."}, "notes": ["Sites are numbered by element in the order of the structure's list, and are given only where an element's atoms differ by 0.05 e or more.", "A Bader charge is not an oxidation state: in a salt it's usually smaller, and in an alloy it also counts how the atoms share the space.", "Our own script averages the atoms' charges, and gives any maximum of the density on a bond between two like atoms of a non-metal or metalloid to those atoms.", "Electrons between the atoms, as in an electride, count as an atom's unless the density has a maximum there."], "values": {"mean_charges_e": {"Ba": 1.19, "Mg": 1.25, "Si": -2.85}, "charges_of_unlike_sites_e": {"Mg1": 1.13, "Mg2": 1.36}, "mean_basin_volumes_Å3": {"Ba": 29.0, "Mg": 10.7, "Si": 49.2}, "electrons_outside_the_atoms_per_formula_unit": 1.31}, "structure": {"cell": {"a": 8.461, "c": 4.608}, "sites": [["Ba", "2c", "1/3", "2/3", 0], ["Mg", "3f", 0.2034, 0, 0], ["Mg", "3g", 0.7032, 0, 0.5], ["Si", "3g", 0.365, 0, 0.5]], "relaxed_in": "r²SCAN", "starting_structure": "a calculated one from the Alexandria database"}, "ground_state": {"method": "r²SCAN", "program": "our DFT code", "energy_above_hull_meV_per_atom": 49, "magnetic_order": "none"}, "notes_on_the_results": {"notes": ["The density has maxima away from the nuclei, whose 1.31 electrons per formula unit belong to no atom.", "The basins leave out 6% of the cell, where the density is under 0.001 electrons per bohr³ or belongs to no atom."]}, "run_times": {"this_property": ["Our DFT code, r²SCAN single point with Bader charges (11 atoms, 396 k-points): 42 s on 4 vCPUs (AMD EPYC)."]}}